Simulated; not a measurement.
{"material": "amorphous WO₃", "defect": "Co in place of W", "method": "These results are calculated by density functional theory, in the hybrid HSE06 unless a key names another functional. The film is modelled by 6 periodic cells, with no surface, which were chosen from 7 for a low energy and a wide gap. First the learned potential PET-MAD-S 1.6 quenched them from the melt at about 70 K/ps, with springs to keep hot anions from pairing. r²SCAN then aged each by keeping whichever of over 100 local disturbances lowered it, and r²SCAN+rVV10 relaxed it to zero stress. Plain r²SCAN then relaxed its atoms once more. Each site is a random W atom of a cell. The film only relaxes about the defect, and isn't melted or annealed with it, so an impurity that was there during growth may be bonded otherwise. Our plane-wave PAW DFT code relaxed each charge at fixed volume and spin, first in r²SCAN (500 eV) from distorted starts and from the neighbouring charges' structures, and then in HSE06 (450 eV) from the best of those, at Γ. Spin–orbit coupling and zero-point motion are left out. Charged cells have Kumagai and Oba's correction, and vertical levels that of Gake et al., both in our own code, with the film's dielectric constants from perturbation theory in r²SCAN, at Γ in one to three of its cells.", "known_error": "In our tests, mostly on vacancies, H and main-group guests in oxides and nitrides, a site's thermodynamic level in HSE06 moved by 0.05 eV in VASP at the same structures (root mean square), by 0.2 in a cell four times as large, and by 0.2 with 60% more starts, which moved a mean of six sites by 0.1. Most hardly moved, and a few by 1 eV or more. Those starts moved HSE06's vertical levels by 0.4 eV, and formation energies in both HSE06 and r²SCAN by 0.2, apart from two sites in Si₃N₄. Where we compared them, HSE06's gaps of such cells lay from about 1.5 eV under measured ones (SiO₂ and AlN) to about 1 over (Nb₂O₅), so whether a level near an edge is in a real film's gap isn't settled.", "check_against_measurements": "In HSE06, eleven vertical levels in amorphous oxides were 0.9 eV from measured absorption, photoemission and detrapping energies (root mean square), which misses our bar of 0.6, though an absorption also has the attraction that these leave out. The error in a change was 1.2 eV, against 2.1 for predicting none. HSE06's thermodynamic levels in two silicate glasses failed against redox potentials in melts: under 80% of pairs were in order, and changes were worse than predicting none. A melt compensates each charge and these cells don't, and the errors follow the defect's charge, by about 1 eV for each unit.", "definitions": "A level is the Fermi level at which two relaxed charges are equal in energy, whatever barrier lies between them. A vertical level keeps the atoms of its first charge, and has no attraction between electron and hole. Each method's edges are its own highest filled and lowest empty levels of the same cell with nothing added. They can be tail states, and they and the film's own traps can lie on the miscoordinated atoms that a fast quench leaves. U is the level at which a charge gains an electron less that at which it loses one. It is given only at sites where every carrier is on or beside the defect, and the spin on the Co changes in both steps with no bond between anions made or broken, so its mean needn't be the difference of the mean levels. A carrier counts as spread if under about half of it lies in a sphere of 15 atoms' volume. So small a cell can't hold a shallow, hydrogen-like state. A state with no unpaired electron is spin-restricted. Each method has its own state of each charge, which is the lowest that it found, except that one with a spread carrier has to be 0.7 eV lower to count, and one with a carrier trapped elsewhere 0.5 eV. Charges that weren't tried can be lower, as the film itself can trap further carriers. A bond is any contact within 0.45 Å of the covalent radii's sum that no third atom bridges at over 80°. Formation energies have the Fermi level at the method's own valence edge, and exchange atoms with fcc Co and bcc W. They leave out what the glass itself gained, where undoing the defect shows a gain. If the Co held all the change, its formal valence would be the charge plus 6. An atom's spin or share is that in its Voronoi cell.", "charges_tried": ["0", "−1", "−2", "−3", "−4"], "charges_left_out_as_too_large_for_the_cell": ["−5"], "site": "4 of 6", "place_angstrom": [3.16, 12.92, 12.4], "bonds_of_the_W_that_was_there_in_r2scan": "O at 1.68, O at 1.87, O at 1.87, O at 1.93, O at 1.96 Å", "the_host_cells_atoms_by_number_of_bonds_in_r2scan": {"O": {"1": 19, "2": 57, "3": 5}, "W": {"4": 2, "5": 10, "6": 15}}, "structure_before_relaxing_made_from_the_r2scan_host": {"lattice_angstrom": [[11.431, 1.325, -2.055], [1.124, 13.928, 0.415], [-1.978, 0.511, 13.514]], "positions_angstrom": {"O1": [3.2, 6.25, 3.5], "O2": [7.05, 8.84, 0.23], "O3": [9.49, 2.51, 4.41], "O4": [0.54, 2.2, 6.27], "O5": [6.34, 2.39, -1.17], "O6": [10.69, 13.88, 4.27], "O7": [8.64, 14.05, 0.04], "O8": [5.62, 5.25, 11.25], "O9": [0.98, 9.41, 4.62], "O10": [8.27, 1.35, 2.01], "O11": [3.56, 6.27, 8.43], "O12": [8.55, 11.13, 5.32], "O13": [7.26, 13.14, 9.06], "O14": [10.4, 10.38, 7.37], "O15": [6.37, 2.67, 10.23], "O16": [5.33, 1.61, 7.97], "O17": [4.33, 9.61, 0.04], "O18": [4.48, 1.86, 2.09], "O19": [3.82, 9.11, 11.07], "O20": [3.67, 11.25, 3.36], "O21": [5.76, 5.22, 2.84], "O22": [-1.03, 11.6, 11.12], "O23": [11.24, 13.14, 6.63], "O24": [1.69, 2.3, 2.77], "O25": [0.17, 7.89, 0.88], "O26": [0.58, 6.69, 4.61], "O27": [1.44, 10.35, 10.63], "O28": [2.45, 7.39, 6.14], "O29": [1.41, 13.64, 7.34], "O30": [6.01, 12.01, 4.44], "O31": [4.66, 12.46, 0.79], "O32": [6.53, 11.62, 7.15], "O33": [4.87, 10.56, 9.06], "O34": [4.22, 13.76, 3.25], "O35": [3.7, 3.9, 9.62], "O36": [6.01, 10.63, 2.2], "O37": [5.68, 4.47, 7.84], "O38": [2.9, 1.15, 5.2], "O39": [2.17, 9.23, 2.4], "O40": [11.5, 11.4, 4.9], "O41": [1.48, 4.35, 5.12], "O42": [3.83, 5.21, 6.0], "O43": [-1.5, 8.32, 5.34], "O44": [10.07, 16.51, 0.05], "O45": [10.23, 1.67, 7.07], "O46": [4.93, 12.65, 12.96], "O47": [3.14, -0.08, 7.71], "O48": [6.78, 2.59, 3.75], "O49": [1.82, 11.63, 5.4], "O50": [3.94, 4.29, 1.57], "O51": [3.28, 2.9, 7.21], "O52": [2.55, 8.77, 8.72], "O53": [7.66, 11.94, 13.48], "O54": [3.45, 11.89, 10.87], "O55": [3.1, 14.53, 11.92], "O56": [1.32, 12.4, 12.23], "O57": [5.68, 14.54, 10.8], "O58": [2.41, 15.31, 9.29], "O59": [2.36, 11.25, 8.11], "O60": [0.99, 11.76, 2.71], "O61": [1.59, 10.38, 0.25], "O62": [7.95, 1.19, 8.62], "O63": [6.45, 11.77, 10.97], "O64": [7.92, 1.33, 5.91], "O65": [0.25, 7.52, 7.42], "O66": [6.55, 3.11, 1.23], "O67": [6.94, -0.07, 11.0], "O68": [8.9, 12.85, 7.01], "O69": [6.73, 13.31, 2.24], "O70": [5.19, 7.74, 2.18], "O71": [1.44, 5.14, 7.63], "O72": [2.03, 8.49, -1.16], "O73": [3.29, 6.58, 13.56], "O74": [4.15, 3.15, 4.1], "O75": [2.82, 6.93, 0.98], "O76": [1.2, 6.7, 9.9], "O77": [-1.05, 4.84, 6.06], "O78": [6.34, 14.09, 6.29], "O79": [-0.59, 3.18, 8.2], "O80": [7.76, 10.2, 9.12], "O81": [8.13, 13.72, 4.56], "W82": [-0.1, 1.39, 7.91], "W83": [6.54, 11.37, 9.06], "W84": [9.46, 15.22, 4.28], "W85": [5.48, 3.41, 2.76], "W86": [1.13, 11.89, 7.05], "W87": [1.75, 8.44, 0.72], "W88": [5.01, 3.72, 10.87], "W89": [3.12, 1.65, 3.37], "W90": [6.05, 0.86, 9.54], "W91": [7.59, 1.82, 0.3], "W92": [2.4, 5.95, 5.01], "W93": [10.13, 11.55, 6.18], "W94": [0.28, 10.89, 12.04], "W95": [0.15, 8.14, 5.63], "W96": [5.65, 9.17, 1.14], "W97": [1.84, 7.11, 8.4], "W98": [6.77, 12.91, 12.43], "W99": [3.19, 10.18, 9.94], "W100": [3.9, 1.12, 6.79], "W101": [1.99, 10.71, 3.57], "W102": [5.31, 12.41, 2.5], "W103": [9.91, 14.45, 7.63], "W104": [0.3, 4.03, 6.68], "W105": [4.0, 4.58, 7.75], "W106": [4.41, 6.02, 1.5], "W107": [7.2, 12.54, 5.62], "Co108": [3.16, 12.92, 12.4]}}, "gap_in_hse06_ev": 3.85, "gap_in_r2scan_ev": 2.79, "levels": [{"charges": "0/−1", "above_valence_edge_in_hse06_ev": 2.13, "below_conduction_edge_in_hse06_ev": 1.72, "above_valence_edge_in_r2scan_ev": 1.33}, {"charges": "−1/−2", "above_valence_edge_in_hse06_ev": 2.76, "below_conduction_edge_in_hse06_ev": 1.1, "above_valence_edge_in_r2scan_ev": 1.34}, {"charges": "−2/−3", "above_valence_edge_in_hse06_ev": 2.45, "below_conduction_edge_in_hse06_ev": 1.41, "above_valence_edge_in_r2scan_ev": 2.2}, {"charges": "−3/−4", "above_valence_edge_in_hse06_ev": 3.32, "below_conduction_edge_in_hse06_ev": 0.54, "above_valence_edge_in_r2scan_ev": 3.16}, {"charges": "−1/−3", "above_valence_edge_in_hse06_ev": 2.6, "below_conduction_edge_in_hse06_ev": 1.25, "above_valence_edge_in_r2scan_ev": 1.77}], "vertical_levels": [{"from_charge": "0", "to_charge": "−1", "above_valence_edge_in_hse06_ev": 3.71, "below_conduction_edge_in_hse06_ev": 0.14}, {"from_charge": "−1", "to_charge": "0", "above_valence_edge_in_hse06_ev": 1.28, "below_conduction_edge_in_hse06_ev": 2.57}, {"from_charge": "−2", "to_charge": "−1", "above_valence_edge_in_hse06_ev": 0.41, "below_conduction_edge_in_hse06_ev": 3.44}, {"from_charge": "−2", "to_charge": "−3", "above_valence_edge_in_hse06_ev": 4.02, "below_conduction_edge_in_hse06_ev": -0.16, "notes_on_hse06": ["Here it lies within the conduction band."]}, {"from_charge": "−3", "to_charge": "−2", "above_valence_edge_in_hse06_ev": 1.13, "below_conduction_edge_in_hse06_ev": 2.72}, {"from_charge": "−4", "to_charge": "−3", "above_valence_edge_in_hse06_ev": 1.57, "below_conduction_edge_in_hse06_ev": 2.29}], "u_by_charge_in_hse06_ev": {"−3": 0.87}, "states_in_hse06": [{"charge": "0", "unpaired_electrons": 3, "carriers": "on or beside the defect", "lowest_of_the_charges_tried_at_fermi_levels": "below 2.13 eV", "formation_energy_in_r2scan_ev": 7.02, "bonds_of_the_added_Co": "O at 1.81, O at 1.90, O at 1.96, O at 2.03, O at 2.06, O at 2.16 Å", "new_bonds_between_anions": ["O54–O55 at 1.29 Å"], "atoms_with_most_spin": [{"atom": "Co108", "spin": 3.21}, {"atom": "O55", "spin": -0.44, "from_the_added_atom_angstrom": 2.2, "bonds": "O at 1.29, Co at 2.16 Å"}, {"atom": "O54", "spin": -0.42, "from_the_added_atom_angstrom": 3.0, "bonds": "O at 1.29, W at 2.16 Å"}, {"atom": "O46", "spin": 0.21, "from_the_added_atom_angstrom": 1.8, "bonds": "Co at 1.81, W at 1.81 Å"}], "other_minima": [{"uncorrected_energy_over_this_in_hse06_ev": 0.17, "unpaired_electrons": 3}, {"uncorrected_energy_over_this_in_hse06_ev": 0.34, "unpaired_electrons": 3}], "unpaired_electrons_tried_in_either_method": [1, 3], "starts": {"HSE06": 3, "r²SCAN": 29}, "largest_force_ev_per_angstrom": 0.023, "relaxed_positions_of_atoms_that_moved_over_0.15_angstrom": {"O1": [2.9, 6.25, 3.53], "O2": [7.68, 8.36, 1.57], "O3": [9.34, 2.78, 3.24], "O5": [6.1, 2.69, -1.49], "O6": [10.85, 14.04, 3.88], "O7": [7.48, 14.12, 0.03], "O8": [6.1, 5.38, 11.37], "O9": [0.81, 9.3, 4.47], "O10": [7.92, 1.18, 1.56], "O11": [3.72, 6.22, 8.26], "O12": [8.67, 11.28, 5.51], "O13": [7.74, 13.22, 9.38], "O14": [10.38, 10.96, 7.79], "O15": [6.89, 2.87, 10.15], "O16": [5.37, 1.57, 8.33], "O17": [5.28, 9.25, 0.39], "O18": [4.12, 1.66, 2.31], "O19": [3.65, 10.31, 11.23], "O20": [3.5, 10.74, 3.35], "O21": [5.55, 4.96, 3.1], "O22": [-0.58, 12.19, 10.84], "O23": [11.32, 13.4, 6.34], "O24": [1.46, 1.87, 3.38], "O25": [0.31, 7.16, 0.16], "O26": [0.41, 6.63, 4.98], "O27": [1.34, 10.38, 10.1], "O29": [1.57, 13.68, 7.13], "O30": [5.98, 12.14, 4.75], "O31": [4.57, 11.85, 1.08], "O32": [6.87, 11.85, 7.28], "O33": [4.85, 10.8, 8.95], "O34": [4.04, 13.43, 3.5], "O35": [4.56, 4.1, 9.5], "O36": [6.11, 10.39, 2.86], "O37": [6.06, 4.53, 7.26], "O38": [3.02, 0.89, 5.58], "O39": [1.71, 9.18, 1.85], "O40": [11.45, 11.54, 4.88], "O43": [-1.53, 8.3, 5.71], "O44": [9.53, 16.41, -0.33], "O45": [10.74, 1.88, 6.95], "O46": [4.87, 12.05, 13.26], "O47": [3.95, -0.59, 7.96], "O48": [6.66, 2.39, 3.56], "O49": [1.74, 11.52, 5.16], "O50": [3.74, 4.2, 1.75], "O51": [3.61, 2.99, 7.2], "O52": [2.97, 8.73, 8.82], "O53": [7.58, 12.57, 13.26], "O54": [2.94, 12.53, 10.1], "O55": [3.1, 12.93, 11.32], "O56": [1.36, 11.34, 12.54], "O57": [6.76, 14.58, 11.39], "O58": [3.36, 15.1, 8.69], "O59": [2.38, 11.26, 7.82], "O61": [0.88, 9.81, -0.58], "O62": [8.04, 1.58, 8.11], "O63": [6.06, 12.18, 10.91], "O64": [8.53, 1.59, 5.42], "O65": [0.47, 7.82, 7.65], "O66": [6.04, 2.93, 1.14], "O67": [8.35, 0.58, 10.65], "O68": [9.08, 13.24, 6.94], "O69": [6.52, 13.08, 2.35], "O70": [5.13, 7.49, 2.65], "O71": [1.37, 5.38, 7.55], "O72": [2.48, 8.24, -1.41], "O73": [3.41, 6.42, 13.93], "O74": [4.04, 2.9, 4.34], "O76": [1.55, 6.68, 9.92], "O77": [-1.19, 4.65, 6.52], "O78": [6.56, 14.34, 6.41], "O79": [0.21, 3.03, 8.42], "O80": [7.55, 10.39, 9.43], "W82": [0.57, 1.3, 7.79], "W83": [6.54, 11.68, 9.1], "W84": [9.53, 15.31, 3.74], "W85": [5.15, 3.19, 2.94], "W86": [1.11, 11.92, 6.73], "W87": [1.68, 8.11, 0.25], "W88": [5.59, 3.83, 11.01], "W89": [2.97, 1.25, 3.75], "W90": [6.98, 0.93, 9.75], "W91": [6.93, 1.86, 0.04], "W93": [10.18, 11.81, 6.29], "W94": [0.07, 10.66, 11.58], "W95": [0.14, 8.2, 5.81], "W96": [6.09, 8.84, 1.89], "W97": [2.1, 7.12, 8.41], "W98": [6.17, 13.08, 12.51], "W99": [3.12, 10.44, 9.58], "W100": [4.12, 0.97, 7.25], "W101": [1.78, 10.42, 3.25], "W102": [5.18, 12.12, 2.7], "W103": [10.26, 14.81, 7.33], "W105": [4.43, 4.55, 7.64], "W106": [4.34, 5.91, 1.73], "W107": [7.29, 12.81, 5.67], "Co108": [3.22, 11.43, 12.87]}}, {"charge": "−1", "unpaired_electrons": 4, "carriers": "on or beside the defect", "lowest_of_the_charges_tried_at_fermi_levels": "above 2.13 eV and below 2.60 eV", "formation_energy_in_r2scan_ev": 8.35, "correction_included_in_hse06_ev": 0.11, "bonds_of_the_added_Co": "O at 1.95, O at 1.98, O at 2.01, O at 2.12, O at 2.12, O at 2.15 Å", "new_bonds_between_anions": ["O54–O55 at 1.30 Å"], "atoms_with_most_spin": [{"atom": "Co108", "spin": 2.72}, {"atom": "O55", "spin": 0.6, "from_the_added_atom_angstrom": 2.1, "bonds": "O at 1.30, Co at 2.15 Å"}, {"atom": "O54", "spin": 0.4, "from_the_added_atom_angstrom": 3.0, "bonds": "O at 1.30, W at 2.10 Å"}], "other_minima": [{"uncorrected_energy_over_this_in_hse06_ev": 0.39, "unpaired_electrons": 2}, {"uncorrected_energy_over_this_in_hse06_ev": 1.01, "unpaired_electrons": 2}, {"uncorrected_energy_over_this_in_hse06_ev": 1.24, "unpaired_electrons": 2}, {"uncorrected_energy_over_this_in_hse06_ev": 1.61, "unpaired_electrons": 4}, {"uncorrected_energy_over_this_in_hse06_ev": 1.67, "unpaired_electrons": 4}], "unpaired_electrons_tried_in_either_method": [0, 2, 4], "starts": {"HSE06": 8, "r²SCAN": 37}, "largest_force_ev_per_angstrom": 0.019, "relaxed_positions_of_atoms_that_moved_over_0.15_angstrom": {"O1": [2.9, 6.25, 3.54], "O2": [7.68, 8.37, 1.54], "O3": [9.3, 2.79, 3.28], "O5": [6.09, 2.67, -1.49], "O6": [10.83, 14.04, 3.86], "O7": [7.51, 14.11, 0.04], "O8": [6.07, 5.4, 11.38], "O9": [0.79, 9.3, 4.44], "O10": [7.92, 1.2, 1.56], "O11": [3.67, 6.22, 8.27], "O12": [8.63, 11.27, 5.49], "O13": [7.74, 13.23, 9.37], "O14": [10.39, 10.9, 7.7], "O15": [6.86, 2.9, 10.14], "O16": [5.34, 1.59, 8.34], "O17": [5.24, 9.21, 0.45], "O18": [4.05, 1.68, 2.3], "O19": [3.7, 10.19, 11.21], "O20": [3.51, 10.72, 3.37], "O21": [5.55, 4.95, 3.12], "O22": [-0.61, 12.19, 10.82], "O23": [11.31, 13.38, 6.31], "O24": [1.41, 1.85, 3.4], "O25": [0.38, 7.13, 0.12], "O26": [0.39, 6.62, 4.95], "O27": [1.35, 10.42, 10.14], "O29": [1.55, 13.67, 7.12], "O30": [5.95, 12.14, 4.8], "O31": [4.58, 11.89, 1.13], "O32": [6.86, 11.86, 7.3], "O33": [4.86, 10.78, 8.92], "O34": [4.02, 13.43, 3.54], "O35": [4.51, 4.11, 9.52], "O36": [6.13, 10.41, 2.87], "O37": [6.02, 4.55, 7.29], "O38": [3.0, 0.89, 5.6], "O39": [1.71, 9.18, 1.85], "O40": [11.42, 11.52, 4.83], "O43": [-1.56, 8.3, 5.65], "O44": [9.52, 16.42, -0.33], "O45": [10.72, 1.87, 6.94], "O46": [5.03, 12.0, 13.35], "O47": [3.94, -0.59, 7.97], "O48": [6.62, 2.38, 3.55], "O49": [1.71, 11.51, 5.13], "O50": [3.74, 4.23, 1.76], "O51": [3.57, 3.0, 7.22], "O52": [2.9, 8.73, 8.79], "O53": [7.68, 12.6, 13.26], "O54": [3.02, 12.47, 10.07], "O55": [3.18, 12.87, 11.29], "O56": [1.28, 11.49, 12.59], "O57": [6.74, 14.59, 11.38], "O58": [3.32, 15.09, 8.7], "O59": [2.37, 11.23, 7.78], "O60": [1.04, 11.78, 2.55], "O61": [0.87, 9.77, -0.6], "O62": [8.02, 1.59, 8.1], "O63": [6.07, 12.16, 10.92], "O64": [8.51, 1.57, 5.42], "O65": [0.42, 7.81, 7.61], "O66": [6.0, 2.91, 1.13], "O67": [8.33, 0.61, 10.64], "O68": [9.06, 13.22, 6.94], "O69": [6.52, 13.13, 2.4], "O70": [5.16, 7.47, 2.7], "O71": [1.33, 5.37, 7.52], "O72": [2.58, 8.31, -1.38], "O73": [3.45, 6.42, 13.96], "O74": [4.01, 2.89, 4.34], "O75": [2.98, 6.95, 0.97], "O76": [1.47, 6.68, 9.89], "O77": [-1.22, 4.63, 6.48], "O78": [6.55, 14.35, 6.43], "O79": [0.17, 3.03, 8.4], "O80": [7.56, 10.39, 9.44], "W82": [0.54, 1.28, 7.78], "W83": [6.54, 11.69, 9.13], "W84": [9.51, 15.31, 3.76], "W85": [5.12, 3.19, 2.93], "W86": [1.1, 11.9, 6.72], "W87": [1.71, 8.14, 0.24], "W88": [5.57, 3.83, 11.02], "W89": [2.93, 1.25, 3.76], "W90": [6.94, 0.94, 9.75], "W91": [6.93, 1.85, 0.04], "W93": [10.16, 11.8, 6.25], "W94": [0.12, 10.71, 11.61], "W95": [0.11, 8.2, 5.77], "W96": [6.1, 8.85, 1.92], "W97": [2.04, 7.13, 8.38], "W98": [6.21, 13.03, 12.57], "W99": [3.15, 10.42, 9.6], "W100": [4.1, 0.97, 7.26], "W101": [1.78, 10.44, 3.25], "W102": [5.2, 12.13, 2.72], "W103": [10.23, 14.79, 7.34], "W105": [4.38, 4.55, 7.66], "W106": [4.37, 5.93, 1.75], "W107": [7.27, 12.81, 5.69], "Co108": [3.24, 11.42, 12.87]}}, {"charge": "−2", "unpaired_electrons": 3, "carriers": "on or beside the defect", "formation_energy_in_r2scan_ev": 9.69, "correction_included_in_hse06_ev": 0.19, "bonds_of_the_added_Co": "O at 1.60, O at 1.90, O at 1.93, O at 1.96, O at 2.05, O at 2.06 Å", "atoms_with_most_spin": [{"atom": "Co108", "spin": 2.17}, {"atom": "O55", "spin": 0.62, "from_the_added_atom_angstrom": 1.6, "bonds": "Co at 1.60, W at 2.51 Å"}], "other_minima": [{"uncorrected_energy_over_this_in_hse06_ev": 0.17, "unpaired_electrons": 5}, {"uncorrected_energy_over_this_in_hse06_ev": 0.62, "unpaired_electrons": 5, "carriers": "some trapped elsewhere in the film"}, {"uncorrected_energy_over_this_in_hse06_ev": 0.62, "unpaired_electrons": 3, "carriers": "some trapped elsewhere in the film"}], "unpaired_electrons_tried_in_either_method": [1, 3, 5], "starts": {"HSE06": 4, "r²SCAN": 30}, "largest_force_ev_per_angstrom": 0.025, "relaxed_positions_of_atoms_that_moved_over_0.15_angstrom": {"O1": [2.93, 6.23, 3.5], "O2": [7.61, 8.47, 1.43], "O3": [9.23, 2.87, 3.34], "O5": [6.01, 2.61, -1.48], "O6": [10.72, 14.11, 3.85], "O7": [7.49, 14.04, 0.1], "O8": [5.96, 5.36, 11.48], "O9": [0.78, 9.31, 4.4], "O10": [7.83, 1.25, 1.62], "O11": [3.81, 6.34, 8.22], "O12": [8.53, 11.32, 5.36], "O13": [7.71, 13.23, 9.4], "O14": [10.33, 10.74, 7.44], "O15": [6.77, 2.89, 10.18], "O16": [5.31, 1.62, 8.38], "O17": [5.19, 9.51, 0.33], "O18": [4.01, 1.72, 2.3], "O19": [3.71, 10.54, 11.28], "O20": [3.47, 10.81, 3.37], "O21": [5.49, 5.03, 3.01], "O22": [-0.59, 12.14, 10.8], "O23": [11.29, 13.35, 6.25], "O24": [1.36, 1.9, 3.41], "O25": [0.26, 7.28, 0.11], "O26": [0.46, 6.63, 4.88], "O27": [1.31, 10.3, 10.14], "O29": [1.52, 13.65, 7.12], "O30": [5.87, 12.19, 4.82], "O31": [4.58, 11.98, 1.16], "O32": [6.85, 11.87, 7.3], "O33": [4.95, 10.74, 8.93], "O34": [3.98, 13.5, 3.56], "O35": [4.43, 4.16, 9.54], "O36": [6.08, 10.44, 2.88], "O37": [6.03, 4.55, 7.36], "O38": [2.99, 0.96, 5.6], "O39": [1.72, 9.18, 1.9], "O40": [11.33, 11.54, 4.69], "O43": [-1.56, 8.22, 5.63], "O44": [9.45, 16.36, -0.31], "O45": [10.68, 1.85, 6.93], "O46": [5.16, 11.77, 13.56], "O47": [3.95, -0.57, 7.99], "O48": [6.53, 2.49, 3.57], "O49": [1.54, 11.63, 4.98], "O50": [3.67, 4.26, 1.66], "O51": [3.56, 3.04, 7.25], "O52": [2.93, 8.9, 8.69], "O53": [7.65, 12.66, 13.23], "O54": [2.84, 12.44, 9.65], "O55": [3.65, 13.09, 12.17], "O56": [1.46, 11.6, 12.52], "O57": [6.66, 14.54, 11.4], "O58": [3.32, 15.09, 8.69], "O59": [2.34, 11.11, 7.5], "O60": [1.03, 11.78, 2.39], "O61": [0.98, 9.9, -0.55], "O62": [8.02, 1.53, 8.14], "O63": [6.09, 12.08, 10.97], "O64": [8.46, 1.57, 5.46], "O65": [0.5, 7.83, 7.52], "O66": [5.93, 2.92, 1.11], "O67": [8.26, 0.63, 10.7], "O68": [9.04, 13.19, 6.92], "O69": [6.5, 13.18, 2.46], "O70": [5.09, 7.6, 2.49], "O71": [1.47, 5.36, 7.59], "O72": [2.59, 8.35, -1.34], "O73": [3.35, 6.46, 13.82], "O74": [3.92, 3.01, 4.28], "O76": [1.61, 6.84, 9.85], "O77": [-1.1, 4.76, 6.62], "O78": [6.52, 14.4, 6.47], "O79": [0.18, 3.0, 8.46], "O80": [7.65, 10.4, 9.41], "W82": [0.53, 1.26, 7.78], "W83": [6.57, 11.65, 9.13], "W84": [9.44, 15.38, 3.83], "W85": [5.07, 3.26, 2.88], "W86": [1.05, 11.9, 6.65], "W87": [1.63, 8.24, 0.25], "W88": [5.45, 3.82, 11.03], "W89": [2.89, 1.33, 3.77], "W90": [6.87, 0.94, 9.8], "W91": [6.88, 1.8, 0.08], "W93": [10.09, 11.78, 6.12], "W94": [0.29, 10.74, 11.61], "W96": [6.04, 8.99, 1.79], "W97": [2.19, 7.32, 8.35], "W98": [6.12, 12.96, 12.59], "W99": [3.17, 10.77, 9.64], "W100": [4.07, 1.0, 7.3], "W101": [1.75, 10.51, 3.24], "W102": [5.17, 12.21, 2.79], "W103": [10.22, 14.74, 7.37], "W104": [0.42, 4.09, 6.88], "W105": [4.37, 4.61, 7.66], "W106": [4.29, 5.96, 1.63], "W107": [7.22, 12.85, 5.7], "Co108": [3.37, 11.72, 12.94]}}, {"charge": "−3", "unpaired_electrons": 4, "carriers": "on or beside the defect", "lowest_of_the_charges_tried_at_fermi_levels": "above 2.60 eV and below 3.32 eV", "formation_energy_in_r2scan_ev": 11.89, "correction_included_in_hse06_ev": 0.5, "bonds_of_the_added_Co": "O at 1.73, O at 2.00, O at 2.04, O at 2.06, O at 2.09, O at 2.12 Å", "atoms_with_most_spin": [{"atom": "Co108", "spin": 3.05}, {"atom": "O55", "spin": 0.6, "from_the_added_atom_angstrom": 1.7, "bonds": "Co at 1.73, W at 2.09 Å"}, {"atom": "O46", "spin": 0.11, "from_the_added_atom_angstrom": 2.1, "bonds": "W at 1.77, Co at 2.06 Å"}], "other_minima": [{"uncorrected_energy_over_this_in_hse06_ev": 0.25, "unpaired_electrons": 2}, {"uncorrected_energy_over_this_in_hse06_ev": 0.4, "unpaired_electrons": 0}, {"uncorrected_energy_over_this_in_hse06_ev": 0.65, "unpaired_electrons": 4}, {"uncorrected_energy_over_this_in_hse06_ev": 0.97, "unpaired_electrons": 2}], "unpaired_electrons_tried_in_either_method": [0, 2, 4], "starts": {"HSE06": 5, "r²SCAN": 34}, "largest_force_ev_per_angstrom": 0.044, "relaxed_positions_of_atoms_that_moved_over_0.15_angstrom": {"O1": [2.91, 6.2, 3.5], "O2": [7.62, 8.37, 1.42], "O3": [9.22, 2.87, 3.42], "O5": [6.05, 2.7, -1.47], "O6": [10.72, 14.11, 3.83], "O7": [7.5, 14.11, 0.13], "O8": [6.06, 5.38, 11.39], "O9": [0.76, 9.29, 4.37], "O10": [7.88, 1.32, 1.6], "O11": [3.77, 6.31, 8.21], "O12": [8.53, 11.29, 5.35], "O13": [7.72, 13.21, 9.35], "O14": [10.34, 10.71, 7.41], "O15": [6.8, 2.91, 10.11], "O16": [5.34, 1.63, 8.31], "O17": [5.22, 9.38, 0.33], "O18": [3.98, 1.69, 2.29], "O19": [3.69, 10.53, 11.25], "O20": [3.49, 10.75, 3.37], "O21": [5.48, 4.99, 3.04], "O22": [-0.6, 12.1, 10.78], "O23": [11.29, 13.32, 6.23], "O24": [1.34, 1.83, 3.39], "O25": [0.28, 7.23, 0.09], "O26": [0.44, 6.61, 4.87], "O27": [1.31, 10.27, 10.12], "O29": [1.53, 13.62, 7.09], "O30": [5.88, 12.15, 4.8], "O31": [4.59, 11.94, 1.14], "O32": [6.83, 11.88, 7.28], "O33": [4.95, 10.74, 8.91], "O34": [3.99, 13.44, 3.55], "O35": [4.44, 4.14, 9.54], "O36": [6.1, 10.41, 2.85], "O37": [6.01, 4.54, 7.34], "O38": [2.96, 0.92, 5.59], "O39": [1.72, 9.15, 1.88], "O40": [11.31, 11.53, 4.65], "O41": [1.35, 4.3, 5.21], "O43": [-1.58, 8.21, 5.59], "O44": [9.48, 16.38, -0.38], "O45": [10.69, 1.82, 6.91], "O46": [5.3, 11.67, 13.61], "O47": [3.97, -0.57, 8.0], "O48": [6.52, 2.45, 3.57], "O49": [1.52, 11.61, 4.94], "O50": [3.66, 4.25, 1.68], "O51": [3.53, 3.03, 7.24], "O52": [2.92, 8.87, 8.66], "O53": [7.59, 12.92, 13.24], "O54": [2.81, 12.41, 9.6], "O55": [3.99, 13.22, 12.14], "O56": [1.43, 11.59, 12.49], "O57": [6.58, 14.57, 11.31], "O58": [3.31, 15.07, 8.68], "O59": [2.32, 11.09, 7.45], "O60": [1.1, 11.77, 2.34], "O61": [0.97, 9.84, -0.57], "O62": [8.04, 1.52, 8.14], "O63": [6.19, 11.99, 10.97], "O64": [8.44, 1.54, 5.47], "O65": [0.48, 7.83, 7.49], "O66": [5.9, 2.91, 1.12], "O67": [8.19, 0.62, 10.73], "O68": [9.04, 13.16, 6.91], "O69": [6.51, 13.15, 2.44], "O70": [5.09, 7.55, 2.53], "O71": [1.43, 5.35, 7.56], "O72": [2.62, 8.32, -1.35], "O73": [3.37, 6.42, 13.85], "O74": [3.91, 2.95, 4.28], "O76": [1.57, 6.83, 9.81], "O77": [-1.13, 4.7, 6.6], "O78": [6.5, 14.38, 6.42], "O79": [0.17, 2.97, 8.44], "O80": [7.67, 10.36, 9.33], "W82": [0.53, 1.22, 7.77], "W83": [6.58, 11.63, 9.15], "W84": [9.43, 15.37, 3.82], "W85": [5.05, 3.23, 2.88], "W86": [1.03, 11.88, 6.62], "W87": [1.64, 8.21, 0.23], "W88": [5.53, 3.82, 11.02], "W89": [2.88, 1.28, 3.76], "W90": [6.82, 0.92, 9.79], "W91": [6.89, 1.84, 0.06], "W93": [10.08, 11.76, 6.1], "W94": [0.29, 10.71, 11.58], "W96": [6.06, 8.92, 1.78], "W97": [2.17, 7.31, 8.31], "W98": [6.01, 12.93, 12.59], "W99": [3.17, 10.75, 9.61], "W100": [4.07, 0.99, 7.27], "W101": [1.76, 10.5, 3.21], "W102": [5.19, 12.16, 2.76], "W103": [10.21, 14.71, 7.36], "W104": [0.4, 4.06, 6.86], "W105": [4.36, 4.58, 7.68], "W106": [4.3, 5.95, 1.65], "W107": [7.21, 12.82, 5.69], "Co108": [3.38, 11.79, 12.88]}}, {"charge": "−4", "unpaired_electrons": 3, "carriers": "on or beside the defect", "lowest_of_the_charges_tried_at_fermi_levels": "above 3.32 eV", "formation_energy_in_r2scan_ev": 15.05, "correction_included_in_hse06_ev": 0.83, "bonds_of_the_added_Co": "O at 1.93, O at 1.99, O at 2.02, O at 2.09, O at 2.15 Å", "atoms_with_most_spin": [{"atom": "Co108", "spin": 2.72}], "other_minima": [{"uncorrected_energy_over_this_in_hse06_ev": 0.39, "unpaired_electrons": 3, "carriers": "some trapped elsewhere in the film"}], "unpaired_electrons_tried_in_either_method": [1, 3], "starts": {"HSE06": 2, "r²SCAN": 19}, "largest_force_ev_per_angstrom": 0.039, "relaxed_positions_of_atoms_that_moved_over_0.15_angstrom": {"O1": [3.04, 6.18, 3.5], "O2": [7.12, 8.25, 0.39], "O3": [9.45, 2.52, 4.63], "O5": [7.44, 3.57, -1.13], "O7": [9.93, 15.31, -0.05], "O8": [6.85, 5.34, 10.29], "O10": [8.43, 1.69, 2.17], "O13": [6.88, 13.08, 9.13], "O15": [6.68, 2.53, 10.25], "O16": [5.44, 1.58, 7.85], "O17": [4.35, 9.31, -0.06], "O19": [3.95, 9.13, 10.96], "O20": [3.72, 11.23, 3.5], "O22": [-0.87, 11.63, 11.12], "O24": [1.74, 2.09, 2.76], "O30": [6.14, 11.85, 4.47], "O33": [4.92, 10.38, 8.8], "O34": [4.48, 13.71, 3.44], "O35": [4.29, 4.2, 9.64], "O36": [5.99, 10.46, 2.25], "O37": [5.81, 4.58, 7.46], "O38": [2.96, 1.34, 5.27], "O41": [1.3, 4.31, 5.1], "O44": [10.69, 17.7, 1.11], "O45": [10.16, 1.68, 7.21], "O46": [4.71, 11.18, 13.2], "O51": [3.34, 2.98, 7.37], "O53": [7.28, 12.07, 13.82], "O54": [3.6, 11.81, 10.69], "O55": [5.08, 13.67, 12.74], "O56": [1.49, 12.34, 12.17], "O57": [5.48, 15.12, 10.59], "O58": [2.29, 15.33, 9.48], "O61": [1.78, 10.4, 0.23], "O62": [7.82, 0.95, 8.71], "O63": [6.41, 11.32, 10.94], "O67": [6.31, -0.28, 11.13], "O69": [6.87, 13.08, 2.21], "O71": [1.21, 5.18, 7.57], "O77": [-1.25, 4.69, 6.06], "O78": [6.21, 13.99, 6.21], "O80": [7.81, 10.14, 8.98], "W88": [5.8, 4.06, 10.64], "W90": [5.93, 0.73, 9.76], "W91": [8.28, 2.68, 0.5], "W92": [2.26, 5.88, 5.0], "W94": [0.48, 10.93, 12.0], "W96": [5.78, 9.11, 0.98], "W98": [6.09, 12.21, 12.61], "W102": [5.41, 12.29, 2.49], "W104": [0.15, 4.0, 6.7], "W105": [4.14, 4.6, 7.68], "Co108": [3.35, 12.71, 12.56]}}]}